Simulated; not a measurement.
{"formula": "Al7BN8", "space_group": "Cm", "property": "band gap", "method": {"name": "HSE06, without phonons or spin–orbit coupling, but for the values that name the coupling", "program": "dft"}, "notes": ["Whether the gap is direct is left open, since the calculated cell is nearly 4 copies of a smaller one, whose bands it folds together."], "values": {"band_gap_eV": 5.08, "gap_type": null, "least_direct_gap_eV": null, "band_gap_with_spin_orbit_eV": 5.08}, "structure": {"cell": {"a": 9.765, "b": 6.091, "c": 7.182, "beta": 132.7}, "sites": [["Al", "2a", 0, 0, 0], ["Al", "2a", 0.0951, 0, 0.6771], ["Al", "2a", 0.5158, 0, 0.004], ["Al", "4b", 0.2637, 0.2519, 0.5113], ["Al", "4b", 0.3422, 0.2446, 0.1726], ["B", "2a", 0.5887, 0, 0.6741], ["N", "2a", 0.3235, 0, 0.0039], ["N", "2a", 0.4203, 0, 0.6709], ["N", "2a", 0.7938, 0, 0.9766], ["N", "2a", 0.9055, 0, 0.6749], ["N", "4b", 0.0727, 0.2707, 0.5221], ["N", "4b", 0.1504, 0.2458, 0.1743]], "relaxed_in": "r²SCAN", "starting_structure": "an ordered model of a disordered alloy, made by putting other elements into a structure from the Materials Project or the Crystallography Open Database and relaxing it with the learned potential PET-OMat"}, "ground_state": {"method": "r²SCAN", "program": "dft", "energy_above_hull_meV_per_atom": 136, "band_gap_eV": 4.34, "magnetic_order": "none"}, "notes_on_the_results": {"notes": ["Spin–orbit coupling doesn't change the gap in r²SCAN on this structure, and so is taken not to change HSE06's."], "on_the_method": {"known_error": "In our tests on crystals other than halides to which it gave 4 to 6 eV, HSE06 missed 14 measured band gaps by 0.4 eV on average, nearly always too narrow, and 28 edges of absorption by as much, either way."}}, "run_times": {"this_property": ["HSE06 single point (16 atoms, 32 k-points): 7 s on 16 vCPUs (AMD EPYC).", "r²SCAN+SOC single point with band energies (16 atoms, 4×4×4 k-mesh, with a search for the band edges over many further k-points): 16 s on 16 vCPUs (AMD EPYC).", "Together these used 6.1 vCPU-minutes.", "Of these, the runs added for a study of the band edges with spin–orbit coupling (methods run: r²SCAN+SOC) used 4.3 vCPU-minutes.", "A calculation may also rest on runs that weren't added for it."]}}